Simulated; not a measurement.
{"formula": "Mn2IBr3", "space_group": "P-3m1", "property": "Bader charges", "method": {"name": "r²SCAN+U+rVV10 (U = 1.7 eV on Mn), with Bader's analysis of the density", "program": "our DFT code", "known_error": "In our tests on over 100 crystals, our DFT code's and VASP's mean charges of an element differed by 0.01 e in the median, and by about 0.3 e at most, in perchlorates, where our DFT code's match a calculation with all the electrons."}, "notes": ["Sites are numbered by element in the order of the structure's list, and are given only where an element's atoms differ by 0.05 e or more.", "A Bader charge is not an oxidation state: in a salt it's usually smaller, and in an alloy it also counts how the atoms share the space.", "Our own script averages the atoms' charges, and gives any maximum of the density on a bond between two like atoms of a non-metal or metalloid to those atoms.", "The values leave out spin–orbit coupling.", "The remaining notes are on the crystal's structure and ground state.", "In our tests on five chlorides and bromides, the gap in r²SCAN with a U was up to 1.5 eV too narrow.", "With spin–orbit coupling a gap in r²SCAN+U+rVV10 is usually too narrow, so it needn't be nearer the real one than the gap without.", "r²SCAN+U+rVV10 can choose the wrong magnetic order, or give one to a crystal that really has none."], "caution": "The crystal's structure or ground state is in some doubt; see the notes after the results.", "values": {"mean_charges_e": {"Mn": 1.32, "I": -0.58, "Br": -0.69}, "charges_of_unlike_sites_e": {"Mn1": 1.36, "Mn2": 1.3}, "mean_basin_volumes_Å3": {"Mn": 12.5, "I": 43.0, "Br": 35.0}}, "structure": {"cell": {"a": 7.861, "c": 6.486}, "sites": [["Mn", "1a", 0, 0, 0], ["Mn", "3e", 0.5, 0, 0], ["I", "2d", "1/3", "2/3", 0.2717], ["Br", "6i", 0.1665, 0.8335, 0.7709]], "relaxed_in": "r²SCAN+U+rVV10 (U = 1.7 eV on Mn)", "starting_structure": "a calculated one from the Alexandria database"}, "ground_state": {"method": "r²SCAN+U+rVV10", "program": "our DFT code", "energy_above_hull_meV_per_atom": 7, "magnetic_order": "antiferromagnetic"}, "notes_on_the_results": {"notes": ["The remaining notes are on the crystal's structure and ground state.", "The ground state's band edges weren't searched for again with spin–orbit coupling, so its gap with that may be too wide."]}, "run_times": {"this_property": ["Our DFT code, r²SCAN+U+rVV10 single point with Bader charges (24 atoms, 75 k-points, spin-polarised): 71 s on 16 vCPUs (Intel Xeon)."]}}